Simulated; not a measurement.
{"formula": "Bi14Mo5O36", "space_group": "C2", "property": "Raman spectrum", "method": {"name": "harmonic modes at Γ, from force constants, Born charges and Raman tensors by perturbation theory in r²SCAN, with Placzek's formula for a powder's areas at 532 nm and 300 K, off resonance", "program": "The DFT code, with our own scripts for the modes, their symmetries and their areas", "known_error": "In our tests on 40 insulators, half of 110 measured Raman lines were met within 1.4%, and nine in ten within 7%; the line of largest area was the one that is measured strongest in 8 of 10 crystals (whose spectra we took from memory), and no efficiency was set against a measured one."}, "notes": ["Strongest means of largest area. Widths aren't calculated, and a narrow line may stand taller.", "Only a few kinds of bond are examined in naming a mode's motion, so it may also stretch others.", "Polar modes are given at their transverse frequencies, with only the Raman area that is scattered within about 15 cm⁻¹ of those. Their longitudinal and oblique waves scatter at other frequencies, and are left out of the lines, the total and the shares.", "The vibrations are calculated without spin–orbit coupling, which can shift them with such heavy atoms.", "Stability away from Γ wasn't calculated."], "caution": "Some of these results are doubtful; see the notes after them.", "structure": {"cell": {"a": 34.482, "b": 5.665, "c": 8.664, "beta": 99.48}, "sites": [["Bi", "4c", 0.0263, 0, 0.327], ["Bi", "4c", 0.0518, 0.5, 0.6067], ["Bi", "4c", 0.1049, 0.4772, 0.2676], ["Bi", "4c", 0.1301, 0.9735, 0.557], ["Bi", "4c", 0.1805, 0.0077, 0.2252], ["Bi", "4c", 0.2101, 0.5616, 0.5322], ["Bi", "4c", 0.2414, 0.0032, 0.8111], ["Mo", "2a", 0, 0.4906, 0], ["Mo", "4c", 0.0813, 0.9862, 0.94], ["Mo", "4c", 0.1611, 0.5157, 0.9007], ["O", "2b", 0, 0.2136, 0.5], ["O", "2b", 0, 0.7106, 0.5], ["O", "4c", 0.0137, 0.3199, 0.8451], ["O", "4c", 0.0393, 0.6707, 0.0896], ["O", "4c", 0.0451, 0.8552, 0.7942], ["O", "4c", 0.0683, 0.1389, 0.1049], ["O", "4c", 0.0733, 0.2666, 0.4287], ["O", "4c", 0.0764, 0.7555, 0.4466], ["O", "4c", 0.1052, 0.1895, 0.8351], ["O", "4c", 0.1181, 0.7768, 0.0165], ["O", "4c", 0.1282, 0.6139, 0.7291], ["O", "4c", 0.1497, 0.2128, 0.3777], ["O", "4c", 0.1525, 0.7272, 0.3924], ["O", "4c", 0.1559, 0.3711, 0.0839], ["O", "4c", 0.1918, 0.3157, 0.819], ["O", "4c", 0.195, 0.7467, 0.9577], ["O", "4c", 0.198, 0.9095, 0.6251], ["O", "4c", 0.2317, 0.7313, 0.3422], ["O", "4c", 0.2329, 0.2142, 0.3064]], "relaxed_in": "r²SCAN", "starting_structure": "a calculated one from the Materials Project"}, "values": {"lines_allowed_by_symmetry": 162, "strongest_line_cm-1": 872, "strongest_line_percent_of_area": 23, "strongest_line_efficiency_1e-9_per_cm_per_sr": 800, "total_efficiency_1e-9_per_cm_per_sr": 3500, "lines": [{"frequency_cm-1": 28, "symmetry": "A", "area_percent_of_strongest": null, "kinetic_energy_and_motion": "Bi 46%, O 38%, Mo 16%"}, {"frequency_cm-1": 29, "symmetry": "B", "area_percent_of_strongest": null, "kinetic_energy_and_motion": "Bi 64%, O 29%"}, {"frequency_cm-1": 34, "symmetry": "A", "area_percent_of_strongest": null, "kinetic_energy_and_motion": "Bi 57%, O 31%"}, {"frequency_cm-1": 34, "symmetry": "B", "area_percent_of_strongest": null, "kinetic_energy_and_motion": "Bi 81%"}, {"frequency_cm-1": 38, "symmetry": "A", "area_percent_of_strongest": null, "kinetic_energy_and_motion": "Bi 60%, O 29%"}, {"frequency_cm-1": 41, "symmetry": "B", "area_percent_of_strongest": null, "kinetic_energy_and_motion": "Bi 54%, O 27%, Mo 19%"}, {"frequency_cm-1": 46, "symmetry": "B", "area_percent_of_strongest": null, "kinetic_energy_and_motion": "Bi 84%"}, {"frequency_cm-1": 48, "symmetry": "B", "area_percent_of_strongest": null, "kinetic_energy_and_motion": "Bi 41%, O 31%, Mo 28%"}, {"frequency_cm-1": 49, "symmetry": "A", "area_percent_of_strongest": null, "kinetic_energy_and_motion": "Bi 74%"}, {"frequency_cm-1": 53, "symmetry": "B", "area_percent_of_strongest": 3, "kinetic_energy_and_motion": "Bi 73%, O 23%"}, {"frequency_cm-1": 55, "symmetry": "B", "area_percent_of_strongest": 3, "kinetic_energy_and_motion": "Bi 43%, O 40%, Mo 16%"}, {"frequency_cm-1": 57, "symmetry": "A", "area_percent_of_strongest": 7, "kinetic_energy_and_motion": "Bi 56%, O 32%"}, {"frequency_cm-1": 59, "symmetry": "A", "area_percent_of_strongest": 4, "kinetic_energy_and_motion": "Bi 69%, O 17%"}, {"frequency_cm-1": 60, "symmetry": "A", "area_percent_of_strongest": 4, "kinetic_energy_and_motion": "Bi 89%"}, {"frequency_cm-1": 63, "symmetry": "B", "area_percent_of_strongest": 1, "kinetic_energy_and_motion": "Bi 75%, O 15%"}, {"frequency_cm-1": 64, "symmetry": "B", "area_percent_of_strongest": "<1", "kinetic_energy_and_motion": "Bi 67%, O 20%"}, {"frequency_cm-1": 65, "symmetry": "A", "area_percent_of_strongest": 1, "kinetic_energy_and_motion": "Bi 56%, O 25%, Mo 19%"}, {"frequency_cm-1": 69, "symmetry": "B", "area_percent_of_strongest": 2, "kinetic_energy_and_motion": "Bi 71%"}, {"frequency_cm-1": 69, "symmetry": "A", "area_percent_of_strongest": 6, "kinetic_energy_and_motion": "Bi 83%"}, {"frequency_cm-1": 70, "symmetry": "A", "area_percent_of_strongest": 4, "kinetic_energy_and_motion": "Bi 67%, O 18%"}, {"frequency_cm-1": 73, "symmetry": "B", "area_percent_of_strongest": "<1", "kinetic_energy_and_motion": "Bi 57%, O 23%, Mo 20%"}, {"frequency_cm-1": 73, "symmetry": "A", "area_percent_of_strongest": 1, "kinetic_energy_and_motion": "Bi 66%, O 20%"}, {"frequency_cm-1": 74, "symmetry": "A", "area_percent_of_strongest": 2, "kinetic_energy_and_motion": "Bi 83%"}, {"frequency_cm-1": 74, "symmetry": "B", "area_percent_of_strongest": "<1", "kinetic_energy_and_motion": "Bi 78%"}, {"frequency_cm-1": 76, "symmetry": "B", "area_percent_of_strongest": "<1", "kinetic_energy_and_motion": "Bi 67%, O 20%"}, {"frequency_cm-1": 77, "symmetry": "B", "area_percent_of_strongest": 1, "kinetic_energy_and_motion": "Bi 51%, Mo 25%, O 24%"}, {"frequency_cm-1": 78, "symmetry": "A", "area_percent_of_strongest": 2, "kinetic_energy_and_motion": "Bi 55%, O 24%, Mo 21%"}, {"frequency_cm-1": 82, "symmetry": "B", "area_percent_of_strongest": "<1", "kinetic_energy_and_motion": "Bi 57%, O 22%, Mo 21%"}, {"frequency_cm-1": 82, "symmetry": "A", "area_percent_of_strongest": 2, "kinetic_energy_and_motion": "Bi 51%, Mo 26%, O 24%"}, {"frequency_cm-1": 86, "symmetry": "A", "area_percent_of_strongest": 3, "kinetic_energy_and_motion": "Bi 65%, O 18%, Mo 17%"}, {"frequency_cm-1": 90, "symmetry": "B", "area_percent_of_strongest": 1, "kinetic_energy_and_motion": "Bi 53%, O 27%, Mo 20%"}, {"frequency_cm-1": 91, "symmetry": "B", "area_percent_of_strongest": 2, "kinetic_energy_and_motion": "Bi 68%, O 24%"}, {"frequency_cm-1": 91, "symmetry": "A", "area_percent_of_strongest": 1, "kinetic_energy_and_motion": "Bi 71%, O 15%"}, {"frequency_cm-1": 92, "symmetry": "A", "area_percent_of_strongest": 5, "kinetic_energy_and_motion": "Bi 49%, O 36%, Mo 15%"}, {"frequency_cm-1": 94, "symmetry": "B", "area_percent_of_strongest": 1, "kinetic_energy_and_motion": "O 40%, Bi 37%, Mo 23%"}, {"frequency_cm-1": 95, "symmetry": "A", "area_percent_of_strongest": 2, "kinetic_energy_and_motion": "Bi 49%, O 27%, Mo 24%"}, {"frequency_cm-1": 95, "symmetry": "B", "area_percent_of_strongest": 2, "kinetic_energy_and_motion": "Bi 48%, O 29%, Mo 23%"}, {"frequency_cm-1": 100, "symmetry": "A", "area_percent_of_strongest": 4, "kinetic_energy_and_motion": "O 44%, Bi 43%"}, {"frequency_cm-1": 101, "symmetry": "B", "area_percent_of_strongest": 3, "kinetic_energy_and_motion": "Bi 61%, O 24%, Mo 16%"}, {"frequency_cm-1": 104, "symmetry": "A", "area_percent_of_strongest": 2, "kinetic_energy_and_motion": "Bi 44%, O 34%, Mo 22%"}, {"frequency_cm-1": 104, "symmetry": "B", "area_percent_of_strongest": "<1", "kinetic_energy_and_motion": "Bi 62%, O 33%"}, {"frequency_cm-1": 112, "symmetry": "A", "area_percent_of_strongest": 1, "kinetic_energy_and_motion": "O 49%, Bi 33%, Mo 18%"}, {"frequency_cm-1": 114, "symmetry": "B", "area_percent_of_strongest": 2, "kinetic_energy_and_motion": "Bi 41%, O 34%, Mo 25%"}, {"frequency_cm-1": 119, "symmetry": "A", "area_percent_of_strongest": 5, "kinetic_energy_and_motion": "Bi 70%, O 27%"}, {"frequency_cm-1": 121, "symmetry": "B", "area_percent_of_strongest": "<1", "kinetic_energy_and_motion": "O 66%, Mo 22%"}, {"frequency_cm-1": 121, "symmetry": "A", "area_percent_of_strongest": 1, "kinetic_energy_and_motion": "Bi 56%, O 34%"}, {"frequency_cm-1": 124, "symmetry": "B", "area_percent_of_strongest": "<1", "kinetic_energy_and_motion": "Bi 77%, O 20%"}, {"frequency_cm-1": 128, "symmetry": "A", "area_percent_of_strongest": "<1", "kinetic_energy_and_motion": "O 51%, Bi 32%, Mo 17%"}, {"frequency_cm-1": 130, "symmetry": "B", "area_percent_of_strongest": 1, "kinetic_energy_and_motion": "Bi 68%, O 26%"}, {"frequency_cm-1": 133, "symmetry": "A", "area_percent_of_strongest": 5, "kinetic_energy_and_motion": "Bi 74%, O 20%"}, {"frequency_cm-1": 136, "symmetry": "B", "area_percent_of_strongest": "<1", "kinetic_energy_and_motion": "Bi 56%, O 41%"}, {"frequency_cm-1": 139, "symmetry": "A", "area_percent_of_strongest": 7, "kinetic_energy_and_motion": "Bi 83%"}, {"frequency_cm-1": 139, "symmetry": "B", "area_percent_of_strongest": 4, "kinetic_energy_and_motion": "Bi 45%, O 44%"}, {"frequency_cm-1": 140, "symmetry": "B", "area_percent_of_strongest": 2, "kinetic_energy_and_motion": "Bi 61%, O 29%"}, {"frequency_cm-1": 141, "symmetry": "A", "area_percent_of_strongest": 1, "kinetic_energy_and_motion": "Bi 48%, O 30%, Mo 22%"}, {"frequency_cm-1": 146, "symmetry": "A", "area_percent_of_strongest": 2, "kinetic_energy_and_motion": "Bi 63%, O 28%"}, {"frequency_cm-1": 147, "symmetry": "B", "area_percent_of_strongest": "<1", "kinetic_energy_and_motion": "Bi 48%, O 44%"}, {"frequency_cm-1": 150, "symmetry": "A", "area_percent_of_strongest": "<1", "kinetic_energy_and_motion": "Bi 71%, O 24%"}, {"frequency_cm-1": 154, "symmetry": "A", "area_percent_of_strongest": "<1", "kinetic_energy_and_motion": "Bi 83%"}, {"frequency_cm-1": 157, "symmetry": "B", "area_percent_of_strongest": 1, "kinetic_energy_and_motion": "O 58%, Bi 24%, Mo 18%"}, {"frequency_cm-1": 158, "symmetry": "B", "area_percent_of_strongest": 1, "kinetic_energy_and_motion": "O 50%, Bi 35%"}, {"frequency_cm-1": 162, "symmetry": "B", "area_percent_of_strongest": "<1", "kinetic_energy_and_motion": "O 64%, Bi 34%"}, {"frequency_cm-1": 171, "symmetry": "B", "area_percent_of_strongest": 2, "kinetic_energy_and_motion": "O 71%, Mo 19%"}, {"frequency_cm-1": 171, "symmetry": "A", "area_percent_of_strongest": 1, "kinetic_energy_and_motion": "O 73%, Mo 18%"}, {"frequency_cm-1": 182, "symmetry": "A", "area_percent_of_strongest": 2, "kinetic_energy_and_motion": "O 86%; turns MoO₄ groups"}, {"frequency_cm-1": 183, "symmetry": "B", "area_percent_of_strongest": 1, "kinetic_energy_and_motion": "O 83%"}, {"frequency_cm-1": 187, "symmetry": "A", "area_percent_of_strongest": 10, "kinetic_energy_and_motion": "O 79%, Bi 20%"}, {"frequency_cm-1": 193, "symmetry": "A", "area_percent_of_strongest": 7, "kinetic_energy_and_motion": "O 86%; turns MoO₄ groups"}, {"frequency_cm-1": 197, "symmetry": "B", "area_percent_of_strongest": "<1", "kinetic_energy_and_motion": "O 86%"}, {"frequency_cm-1": 199, "symmetry": "A", "area_percent_of_strongest": 2, "kinetic_energy_and_motion": "O 67%, Bi 29%"}, {"frequency_cm-1": 203, "symmetry": "B", "area_percent_of_strongest": 1, "kinetic_energy_and_motion": "O 76%, Bi 21%"}, {"frequency_cm-1": 207, "symmetry": "A", "area_percent_of_strongest": 11, "kinetic_energy_and_motion": "O 75%, Bi 23%"}, {"frequency_cm-1": 208, "symmetry": "B", "area_percent_of_strongest": 1, "kinetic_energy_and_motion": "O 81%"}, {"frequency_cm-1": 217, "symmetry": "A", "area_percent_of_strongest": 8, "kinetic_energy_and_motion": "O 86%"}, {"frequency_cm-1": 217, "symmetry": "B", "area_percent_of_strongest": 3, "kinetic_energy_and_motion": "O 82%"}, {"frequency_cm-1": 229, "symmetry": "B", "area_percent_of_strongest": "<1", "kinetic_energy_and_motion": "O 90%; stretches Bi–O"}, {"frequency_cm-1": 234, "symmetry": "A", "area_percent_of_strongest": 3, "kinetic_energy_and_motion": "O 81%"}, {"frequency_cm-1": 238, "symmetry": "B", "area_percent_of_strongest": "<1", "kinetic_energy_and_motion": "O 84%"}, {"frequency_cm-1": 246, "symmetry": "B", "area_percent_of_strongest": 2, "kinetic_energy_and_motion": "O 80%"}, {"frequency_cm-1": 250, "symmetry": "B", "area_percent_of_strongest": "<1", "kinetic_energy_and_motion": "O 90%"}, {"frequency_cm-1": 251, "symmetry": "A", "area_percent_of_strongest": 2, "kinetic_energy_and_motion": "O 87%; stretches Bi–O"}, {"frequency_cm-1": 259, "symmetry": "A", "area_percent_of_strongest": 2, "kinetic_energy_and_motion": "O 91%"}, {"frequency_cm-1": 265, "symmetry": "B", "area_percent_of_strongest": "<1", "kinetic_energy_and_motion": "O 91%; bends MoO₄ groups"}, {"frequency_cm-1": 267, "symmetry": "A", "area_percent_of_strongest": 1, "kinetic_energy_and_motion": "O 93%"}, {"frequency_cm-1": 268, "symmetry": "B", "area_percent_of_strongest": 1, "kinetic_energy_and_motion": "O 95%; bends MoO₄ groups"}, {"frequency_cm-1": 271, "symmetry": "A", "area_percent_of_strongest": 2, "kinetic_energy_and_motion": "O 90%"}, {"frequency_cm-1": 276, "symmetry": "B", "area_percent_of_strongest": 3, "kinetic_energy_and_motion": "O 90%"}, {"frequency_cm-1": 278, "symmetry": "A", "area_percent_of_strongest": 9, "kinetic_energy_and_motion": "O 90%"}, {"frequency_cm-1": 285, "symmetry": "A", "area_percent_of_strongest": 7, "kinetic_energy_and_motion": "O 92%; bends MoO₄ groups"}, {"frequency_cm-1": 287, "symmetry": "A", "area_percent_of_strongest": 16, "kinetic_energy_and_motion": "O 96%; bends MoO₄ groups"}, {"frequency_cm-1": 297, "symmetry": "B", "area_percent_of_strongest": 1, "kinetic_energy_and_motion": "O 93%"}, {"frequency_cm-1": 299, "symmetry": "B", "area_percent_of_strongest": "<1", "kinetic_energy_and_motion": "O 89%"}, {"frequency_cm-1": 304, "symmetry": "A", "area_percent_of_strongest": 10, "kinetic_energy_and_motion": "O 93%; bends MoO₄ groups"}, {"frequency_cm-1": 308, "symmetry": "B", "area_percent_of_strongest": 3, "kinetic_energy_and_motion": "O 92%; bends MoO₄ groups"}, {"frequency_cm-1": 311, "symmetry": "A", "area_percent_of_strongest": 2, "kinetic_energy_and_motion": "O 93%; bends MoO₄ groups"}, {"frequency_cm-1": 312, "symmetry": "A", "area_percent_of_strongest": 3, "kinetic_energy_and_motion": "O 96%; bends MoO₄ groups"}, {"frequency_cm-1": 313, "symmetry": "B", "area_percent_of_strongest": 3, "kinetic_energy_and_motion": "O 95%"}, {"frequency_cm-1": 319, "symmetry": "B", "area_percent_of_strongest": "<1", "kinetic_energy_and_motion": "O 94%; bends MoO₄ groups"}, {"frequency_cm-1": 322, "symmetry": "A", "area_percent_of_strongest": 1, "kinetic_energy_and_motion": "O 87%; bends MoO₄ groups"}, {"frequency_cm-1": 336, "symmetry": "B", "area_percent_of_strongest": "<1", "kinetic_energy_and_motion": "O 98%; bends MoO₄ groups"}, {"frequency_cm-1": 337, "symmetry": "A", "area_percent_of_strongest": 1, "kinetic_energy_and_motion": "O 94%; bends MoO₄ groups"}, {"frequency_cm-1": 341, "symmetry": "A", "area_percent_of_strongest": 2, "kinetic_energy_and_motion": "O 98%; stretches Bi–O"}, {"frequency_cm-1": 342, "symmetry": "B", "area_percent_of_strongest": 1, "kinetic_energy_and_motion": "O 93%; stretches Bi–O"}, {"frequency_cm-1": 343, "symmetry": "B", "area_percent_of_strongest": "<1", "kinetic_energy_and_motion": "O 93%; stretches Bi–O"}, {"frequency_cm-1": 348, "symmetry": "A", "area_percent_of_strongest": 2, "kinetic_energy_and_motion": "O 95%; bends MoO₄ groups"}, {"frequency_cm-1": 350, "symmetry": "B", "area_percent_of_strongest": 2, "kinetic_energy_and_motion": "O 94%; bends MoO₄ groups"}, {"frequency_cm-1": 354, "symmetry": "A", "area_percent_of_strongest": 2, "kinetic_energy_and_motion": "O 92%; bends MoO₄ groups"}, {"frequency_cm-1": 357, "symmetry": "B", "area_percent_of_strongest": 2, "kinetic_energy_and_motion": "O 90%; bends MoO₄ groups"}, {"frequency_cm-1": 360, "symmetry": "B", "area_percent_of_strongest": "<1", "kinetic_energy_and_motion": "O 93%; bends MoO₄ groups"}, {"frequency_cm-1": 365, "symmetry": "B", "area_percent_of_strongest": 2, "kinetic_energy_and_motion": "O 94%; stretches Bi–O"}, {"frequency_cm-1": 367, "symmetry": "A", "area_percent_of_strongest": 1, "kinetic_energy_and_motion": "O 92%; bends MoO₄ groups"}, {"frequency_cm-1": 369, "symmetry": "A", "area_percent_of_strongest": 4, "kinetic_energy_and_motion": "O 97%; bends MoO₄ groups"}, {"frequency_cm-1": 373, "symmetry": "A", "area_percent_of_strongest": 2, "kinetic_energy_and_motion": "O 93%; bends MoO₄ groups"}, {"frequency_cm-1": 376, "symmetry": "B", "area_percent_of_strongest": "<1", "kinetic_energy_and_motion": "O 94%; bends MoO₄ groups"}, {"frequency_cm-1": 381, "symmetry": "A", "area_percent_of_strongest": 2, "kinetic_energy_and_motion": "O 95%; stretches Bi–O"}, {"frequency_cm-1": 384, "symmetry": "B", "area_percent_of_strongest": 1, "kinetic_energy_and_motion": "O 89%; bends MoO₄ groups"}, {"frequency_cm-1": 387, "symmetry": "A", "area_percent_of_strongest": 2, "kinetic_energy_and_motion": "O 96%; stretches Bi–O"}, {"frequency_cm-1": 390, "symmetry": "B", "area_percent_of_strongest": "<1", "kinetic_energy_and_motion": "O 97%; stretches Bi–O"}, {"frequency_cm-1": 393, "symmetry": "A", "area_percent_of_strongest": 2, "kinetic_energy_and_motion": "O 97%; stretches Bi–O"}, {"frequency_cm-1": 406, "symmetry": "A", "area_percent_of_strongest": "<1", "kinetic_energy_and_motion": "O 98%; stretches Bi–O"}, {"frequency_cm-1": 409, "symmetry": "B", "area_percent_of_strongest": "<1", "kinetic_energy_and_motion": "O 98%; stretches Bi–O"}, {"frequency_cm-1": 413, "symmetry": "A", "area_percent_of_strongest": 1, "kinetic_energy_and_motion": "O 98%; stretches Bi–O"}, {"frequency_cm-1": 416, "symmetry": "B", "area_percent_of_strongest": "<1", "kinetic_energy_and_motion": "O 96%; stretches Bi–O"}, {"frequency_cm-1": 430, "symmetry": "A", "area_percent_of_strongest": 4, "kinetic_energy_and_motion": "O 98%; stretches Bi–O"}, {"frequency_cm-1": 431, "symmetry": "B", "area_percent_of_strongest": "<1", "kinetic_energy_and_motion": "O 98%; stretches Bi–O"}, {"frequency_cm-1": 438, "symmetry": "B", "area_percent_of_strongest": "<1", "kinetic_energy_and_motion": "O 98%; stretches Bi–O"}, {"frequency_cm-1": 440, "symmetry": "A", "area_percent_of_strongest": "<1", "kinetic_energy_and_motion": "O 97%; stretches Bi–O"}, {"frequency_cm-1": 453, "symmetry": "A", "area_percent_of_strongest": "<1", "kinetic_energy_and_motion": "O 95%; stretches Bi–O"}, {"frequency_cm-1": 456, "symmetry": "B", "area_percent_of_strongest": "<1", "kinetic_energy_and_motion": "O 95%; stretches Bi–O"}, {"frequency_cm-1": 477, "symmetry": "A", "area_percent_of_strongest": "<1", "kinetic_energy_and_motion": "O 97%; stretches Bi–O"}, {"frequency_cm-1": 482, "symmetry": "B", "area_percent_of_strongest": "<1", "kinetic_energy_and_motion": "O 96%; stretches Bi–O"}, {"frequency_cm-1": 492, "symmetry": "A", "area_percent_of_strongest": "<1", "kinetic_energy_and_motion": "O 98%; stretches Bi–O"}, {"frequency_cm-1": 498, "symmetry": "B", "area_percent_of_strongest": "<1", "kinetic_energy_and_motion": "O 95%; stretches Bi–O"}, {"frequency_cm-1": 508, "symmetry": "B", "area_percent_of_strongest": "<1", "kinetic_energy_and_motion": "O 97%; stretches Bi–O"}, {"frequency_cm-1": 516, "symmetry": "A", "area_percent_of_strongest": 1, "kinetic_energy_and_motion": "O 96%; stretches Bi–O"}, {"frequency_cm-1": 523, "symmetry": "A", "area_percent_of_strongest": 1, "kinetic_energy_and_motion": "O 96%; stretches Bi–O"}, {"frequency_cm-1": 531, "symmetry": "B", "area_percent_of_strongest": "<1", "kinetic_energy_and_motion": "O 98%; stretches Bi–O"}, {"frequency_cm-1": 540, "symmetry": "B", "area_percent_of_strongest": "<1", "kinetic_energy_and_motion": "O 98%; stretches Bi–O"}, {"frequency_cm-1": 558, "symmetry": "A", "area_percent_of_strongest": "<1", "kinetic_energy_and_motion": "O 98%; stretches Bi–O"}, {"frequency_cm-1": 583, "symmetry": "B", "area_percent_of_strongest": "<1", "kinetic_energy_and_motion": "O 97%; stretches Bi–O"}, {"frequency_cm-1": 626, "symmetry": "B", "area_percent_of_strongest": "<1", "kinetic_energy_and_motion": "O 97%; stretches Bi–O"}, {"frequency_cm-1": 628, "symmetry": "A", "area_percent_of_strongest": 3, "kinetic_energy_and_motion": "O 97%; stretches Bi–O"}, {"frequency_cm-1": 707, "symmetry": "A", "area_percent_of_strongest": "<1", "kinetic_energy_and_motion": "O 78%, Mo 22%; stretches Mo–O antisymmetrically"}, {"frequency_cm-1": 710, "symmetry": "B", "area_percent_of_strongest": 1, "kinetic_energy_and_motion": "O 78%, Mo 22%; stretches Mo–O antisymmetrically"}, {"frequency_cm-1": 736, "symmetry": "B", "area_percent_of_strongest": 7, "kinetic_energy_and_motion": "O 83%, Mo 17%; stretches Mo–O antisymmetrically"}, {"frequency_cm-1": 738, "symmetry": "A", "area_percent_of_strongest": 3, "kinetic_energy_and_motion": "O 83%, Mo 16%; stretches Mo–O antisymmetrically"}, {"frequency_cm-1": 747, "symmetry": "B", "area_percent_of_strongest": 2, "kinetic_energy_and_motion": "O 84%, Mo 15%; stretches Mo–O antisymmetrically"}, {"frequency_cm-1": 760, "symmetry": "B", "area_percent_of_strongest": 2, "kinetic_energy_and_motion": "O 77%, Mo 23%; stretches Mo–O antisymmetrically"}, {"frequency_cm-1": 762, "symmetry": "A", "area_percent_of_strongest": 2, "kinetic_energy_and_motion": "O 76%, Mo 24%; stretches Mo–O antisymmetrically"}, {"frequency_cm-1": 764, "symmetry": "A", "area_percent_of_strongest": 12, "kinetic_energy_and_motion": "O 84%, Mo 15%; stretches Mo–O antisymmetrically"}, {"frequency_cm-1": 772, "symmetry": "B", "area_percent_of_strongest": 2, "kinetic_energy_and_motion": "O 82%, Mo 18%; stretches Mo–O antisymmetrically"}, {"frequency_cm-1": 780, "symmetry": "A", "area_percent_of_strongest": "<1", "kinetic_energy_and_motion": "O 80%, Mo 20%; stretches Mo–O antisymmetrically"}, {"frequency_cm-1": 796, "symmetry": "B", "area_percent_of_strongest": 2, "kinetic_energy_and_motion": "O 79%, Mo 21%; stretches Mo–O antisymmetrically"}, {"frequency_cm-1": 807, "symmetry": "B", "area_percent_of_strongest": 1, "kinetic_energy_and_motion": "O 81%, Mo 19%; stretches Mo–O antisymmetrically"}, {"frequency_cm-1": 811, "symmetry": "A", "area_percent_of_strongest": 5, "kinetic_energy_and_motion": "O 83%, Mo 17%; stretches Mo–O antisymmetrically"}, {"frequency_cm-1": 816, "symmetry": "A", "area_percent_of_strongest": 1, "kinetic_energy_and_motion": "O 79%, Mo 20%; stretches Mo–O antisymmetrically"}, {"frequency_cm-1": 829, "symmetry": "B", "area_percent_of_strongest": "<1", "kinetic_energy_and_motion": "O 80%, Mo 20%; stretches Mo–O antisymmetrically"}, {"frequency_cm-1": 872, "symmetry": "A", "area_percent_of_strongest": 100, "kinetic_energy_and_motion": "O 96%; stretches Mo–O"}, {"frequency_cm-1": 876, "symmetry": "B", "area_percent_of_strongest": "<1", "kinetic_energy_and_motion": "O 94%; stretches Mo–O"}, {"frequency_cm-1": 889, "symmetry": "A", "area_percent_of_strongest": 12, "kinetic_energy_and_motion": "O 99%; stretches Mo–O symmetrically"}, {"frequency_cm-1": 899, "symmetry": "A", "area_percent_of_strongest": 2, "kinetic_energy_and_motion": "O 97%; stretches Mo–O symmetrically"}, {"frequency_cm-1": 899, "symmetry": "B", "area_percent_of_strongest": "<1", "kinetic_energy_and_motion": "O 96%; stretches Mo–O"}], "optical_modes_by_where_symmetry_allows_them": {"Raman and infrared": "80A + 82B"}, "mean_electronic_permittivity": 5.34}, "ground_state": {"method": "r²SCAN", "program": "dft", "energy_above_hull_meV_per_atom": 1, "magnetic_order": "none"}, "notes_on_the_results": {"notes": ["Its lines under 50 cm⁻¹ aren't counted among the strongest, in the shares or in the efficiencies. They lie close to the laser's own line, and their areas go nearly as the inverse square of an unsure frequency. As calculated, and in percent of the strongest line above 50 cm⁻¹, those areas are 4 at 28, under 1 at 29, 2 at 34, 1 at 34, 8 at 38, under 1 at 41, 4 at 46, 4 at 48 and 4 at 49 cm⁻¹.", "In the vibration at 872 cm⁻¹, with the largest move of an atom taken as 0.1 Å, the first-order changes of length include +0.01 to +0.11 Å for Mo–O (1.75 to 1.82 Å long, and changing most at 1.78) and −0.09 to +0.01 Å for Bi–O (2.08 to 2.49 Å long, and changing most at 2.47).", "For the three strongest lines above 50 cm⁻¹, the sites with at least 15% of the kinetic energy are: O15 (31%) and O16 (27%) in the A line at 872 cm⁻¹; O11 (22%), O3 (20%) and O5 (18%) in the A line at 287 cm⁻¹; O11 (37%) and O14 (18%) in the A line at 764 cm⁻¹. An element's sites are numbered in the structure's order.", "With a least direct gap of only 2.85 eV in r²SCAN, the Raman strengths are rough, and in our test a gap of 1.2 eV gave ZnO the wrong strongest line. They grow fast as a gap narrows, so any error in the gap shows in them, and a laser of 2.33 eV that is near the real gap, or above it, gives other strengths, by resonance.", "The remaining notes are on the crystal's structure and ground state.", "Without spin–orbit coupling, a wide gap in r²SCAN of an oxide of Bi is typically within about 10% of the measured edge of absorption."]}, "run_times": {"this_property": ["r²SCAN DFPT Γ-point phonons, permittivity and Born charges with their ground state (55 atoms, 25 k-points, further k-points of its own for the field's response): 16 min on 16 vCPUs (AMD EPYC).", "r²SCAN DFPT Raman tensors and χ⁽²⁾ with their ground state (55 atoms, 15 k-points, further k-points of its own for the field's response): 20 min on 16 vCPUs (AMD EPYC).", "Together these used 9.8 vCPU-hours."]}}